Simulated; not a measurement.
{"formula": "La3FeAlS7", "space_group": "P6_3", "property": "spontaneous polarisation and its reversal", "method": {"name": "r²SCAN, by the Berry phase along a path from a relaxed non-polar structure, at 0 K", "program": "The DFT code, with our own scripts for that structure, the path, the branch and the barrier", "known_error": "The error of these figures isn't known, since our tests against measurement counted no such run."}, "notes": ["Of six far references that were found, DFT was given only the two that a learned potential, PET-OMat, chose after relaxing each itself. No value here is the potential's.", "References were sought only in the crystal's primitive cell. An antipolar order that needs a larger cell wasn't tried, and could lie far lower, even below the crystal.", "The search can miss a real ferroelectric, as in our tests it did NaNO₂, which reverses by turning its groups.", "The remaining notes are on the crystal's structure and ground state.", "r²SCAN can choose the wrong magnetic order, or give one to a crystal that really has none."], "caution": "Some of these results are doubtful; see the notes after them.", "values": {"spontaneous_polarisation_μC_per_cm2": null, "switching_barrier_upper_bound_meV_per_atom": null, "polar_well_depth_upper_bound_meV_per_atom": null, "ideal_switching_field_upper_bound_MV_per_cm": null}, "structure": {"cell": {"a": 10.193, "c": 6.088}, "sites": [["La", "6c", 0.1406, 0.3738, 0], ["Fe", "2a", 0, 0, 0.2927], ["Al", "2b", "1/3", "2/3", 0.4209], ["S", "2b", "1/3", "2/3", 0.7849], ["S", "6c", 0.0871, 0.2284, 0.5481], ["S", "6c", 0.1014, 0.5815, 0.2764]], "relaxed_in": "r²SCAN", "starting_structure": "a calculated one from the Materials Project"}, "ground_state": {"method": "r²SCAN", "program": "dft", "energy_above_hull_meV_per_atom": 0, "magnetic_order": "antiferromagnetic", "kind_of_order_is_decided_in_this_method": false}, "notes_on_the_results": {"notes": ["This run failed a check, so its figures are only in these notes, as calculated, and aren't given as values. The route that was found is so long and so high that it says little of the crystal's own polarisation.", "The polarisation came out as 23.7 μC/cm², along −c. The polarisation is the change from the reference, a non-polar structure halfway to the reversed crystal, on the one branch that the Berry phase follows over 10 points of a path from there to the crystal, which are interpolated and not relaxed. It is the charge that this route carries, and one that moves other atoms, or turns whole molecules, can give another size or the opposite sign.", "Relaxed with its symmetry held, the reference has space group P-1, and came out 199 meV per atom above the crystal.", "With its own axes and origin, it has a = 6.47 Å, b = 9.746 Å, c = 9.97 Å, alpha = 61.57°, beta = 89.36° and gamma = 85.49°, with La at 2i (0.1842, 0.7959, 0.7982), La at 2i (0.2902, 0.8073, 0.3996), La at 2i (0.2938, 0.3692, 0.8137), Fe at 1a (0, 0, 0), Fe at 1d (0.5, 0, 0), Al at 2i (0.2469, 0.4496, 0.2077), S at 1b (0, 0, 0.5), S at 1c (0, 0.5, 0), S at 1e (0.5, 0.5, 0), S at 1h (0.5, 0.5, 0.5), S at 2i (0.0197, 0.6136, 0.6284), S at 2i (0.2142, 0.0992, 0.1118), S at 2i (0.249, 0.7226, 0.1381), S at 2i (0.2895, 0.0952, 0.7766) and S at 2i (0.4584, 0.231, 0.3546).", "From the reference to the crystal, the crystal's sites move along the polarisation by La +0.22, Fe −0.04, Al +0.71, S1 −0.05, S2 −0.07 and S3 +0.09 Å, measured from the mean of the S atoms. The largest shift in any direction is 1.58 Å, of Al.", "Barrier to reversal: 199 meV per atom, since the reference is the top of the path. Another route could be easier.", "Ideal switching field: 155 MV/cm, from the path's steepest slope of the energy against the polarisation, with the whole crystal turning over at once. Real crystals switch at far lower fields, by moving the walls between domains, if they don't break down first.", "The path has a gap at every point that was calculated, and the reference's is 0.85 eV.", "Another reference, in space group P-1, lies 224 meV per atom above the crystal. Its unrelaxed path's barrier is 315 meV per atom. By that route the polarisation would be 41.5 μC/cm² along −c, since other atoms end in other places, and so more or less charge is carried across the crystal.", "The search found only far references, which take a large shear, or a shift of over 1.2 Å for some atom or 0.56 Å as a root mean square. A real crystal may well not switch by so long a route.", "The remaining notes are on the crystal's structure and ground state.", "The magnetic order is undecided, since the states that were compared may fill their orbitals differently.", "A distortion to a lower symmetry strains the crystal by up to 0.6% and shifts atoms by up to 0.04 Å, which is averaged out in the structure that is given.", "Without a U, the gap in r²SCAN of a compound with moments on an open d shell can be several times too narrow."]}, "run_times": {"this_property": ["The learned potential PET-OMat, screening of polarisation-switching paths (24 atoms, 6 paths): 61 s on 4 vCPUs (AMD EPYC).", "r²SCAN relaxation, 4 runs (24 atoms, 45 k-points, spin-polarised): from 38 s (2 steps) to 5.2 min (16 steps) on 16 vCPUs (AMD EPYC), summing to 8.5 min.", "r²SCAN single point, 2 runs (24 atoms, 80 k-points, spin-polarised): 42 to 84 s each on 16 vCPUs.", "r²SCAN single point with band energies, 6 runs (24 atoms, 80 k-points, spin-polarised): from 76 s (bands at 30 k-points) to 3.7 min (bands at 155 k-points) on 16 vCPUs, summing to 12 min.", "r²SCAN single point with Berry-phase polarisation, 20 runs (24 atoms, 36 k-points, spin-polarised): 2.1 to 5.4 min each on 16 vCPUs (AMD EPYC), summing to 73 min.", "Together these used 26 vCPU-hours."]}}